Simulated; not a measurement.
{"formula": "Ca2Co5Si4", "space_group": "Fmmm", "property": "Bader charges", "method": {"name": "r²SCAN, with Bader's analysis of the density", "program": "our DFT code", "known_error": "In our tests on over 100 crystals, our DFT code's and VASP's mean charges of an element differed by 0.01 e in the median, and by about 0.3 e at most, in perchlorates, where our DFT code's match a calculation with all the electrons."}, "notes": ["Sites are numbered by element in the order of the structure's list, and are given only where an element's atoms differ by 0.05 e or more.", "A Bader charge is not an oxidation state: in a salt it's usually smaller, and in an alloy it also counts how the atoms share the space.", "Our own script averages the atoms' charges, and gives any maximum of the density on a bond between two like atoms of a non-metal or metalloid to those atoms.", "Electrons between the atoms, as in an electride, count as an atom's unless the density has a maximum there.", "The remaining notes are on the crystal's structure and ground state.", "r²SCAN puts the magnetic metals Cr, Fe and Co too low in energy beside many of their compounds, so one that has been made can seem unstable, most of all where that element is among its competing phases.", "r²SCAN can give a metal moments that are too large, or that the real one lacks, and can choose the wrong order."], "structure": {"cell": {"a": 5.427, "b": 9.532, "c": 12.526}, "sites": [["Ca", "8i", 0, 0, 0.3674], ["Co", "4a", 0, 0, 0], ["Co", "8e", 0.25, 0.25, 0], ["Co", "8f", 0.25, 0.25, 0.25], ["Si", "16m", 0, 0.1526, 0.1311]], "relaxed_in": "r²SCAN", "starting_structure": "a calculated one from the Alexandria database"}, "values": {"mean_charges_e": {"Ca": 1.4, "Co": -0.68, "Si": 0.15}, "charges_of_unlike_sites_e": {"Co1": -1.02, "Co2": -0.4, "Co3": -0.79}, "mean_basin_volumes_Å3": {"Ca": 12.9, "Co": 15.4, "Si": 14.8}}, "ground_state": {"method": "r²SCAN", "program": "our DFT code", "energy_above_hull_meV_per_atom": 83, "magnetic_order": "antiferromagnetic"}, "run_times": {"this_property": ["Our DFT code, r²SCAN single point with Bader charges (22 atoms, 320 k-points, spin-polarised): 68 s on 16 vCPUs (AMD EPYC)."]}}